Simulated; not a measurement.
{"molecule": "Ru(chd)(CO)", "what": "The cross section and rate for the ionisation of carbonyl(1,3-cyclohexadiene)ruthenium by electrons, with its polarisability, in the gas", "formula": "C7H8ORu", "ligands": {"chd": "1,3-cyclohexadiene", "CO": "carbonyl"}, "about": "Each species is calculated as one molecule in vacuum, in its lowest form found. Molecules are chosen to fill series, and some have never been made.", "series": ["The ions of Ru(CO)L (L neutral), in the gas", "The ions of Ru(chd)L (L neutral), in the gas", "The ions of Ru(chd)(CO)ₙ, in the gas"], "method": {"structure": "The lowest form found of the neutral, a singlet, from starts that the learned potential OrbMol-v2 proposed. It was relaxed in ωB97X-D3(BJ), in PySCF.", "cross_section": "The binary-encounter-Bethe (BEB) model of Kim and Rudd (Phys. Rev. A 50, 3954), a formula with no fitted constant, on the binding and kinetic energies of Hartree–Fock orbitals from PySCF 2.15.1. Those are in def2-TZVP. The level with the largest share (67%) of the orbital that ωB97X-D3(BJ)'s ion lacks is moved to ωB97M-V's vertical ionisation energy, as is any that lies above that, and the others keep Hartree–Fock's energies, which are often too deep. The rates depend strongly on those levels, so they're rougher than the peak. It's the total over all the ions that a collision gives, but leaves out excitation followed by autoionisation. Orbitals of like energies are listed together. Atoms beyond Ne have that basis uncontracted, and SBKJC core potentials, after Huo and Kim (Chem. Phys. Lett. 319, 576). Ionisation from those cores is left out.", "on_G₀W₀'s_levels": "The same sum, on ωB97X-D3(BJ)'s orbitals in that basis, with their binding energies from PySCF's G₀W₀ (density-fitted, by analytic continuation), and with no level moved. Each estimates a band of the photoelectron spectrum, without spin–orbit coupling, though beyond about 20 eV a real band often breaks up into satellites. Levels that DFT puts deeper than 40 eV only keep DFT's energies, and are marked so. A level's make-up is Löwdin's, in the free atoms' orbitals.", "dipole_and_polarisability": "ωB97M-V without its VV10 term, in PySCF, with all electrons in x2c-TZVPPall and diffuse functions. The polarisability is the electronic part alone, from the dipole in small static fields."}, "checks_against_measurements": ["On 1 measured peak cross section of a transition metal's compound, BEB on Hartree–Fock's levels is off by 0.30 Å² (2.0%), but that is too few to judge. BEB on G₀W₀'s levels is off by 9.7%.", "The rates, and the cross sections away from the peak, aren't checked.", "On 23 measured first photoelectron bands of transition metals' compounds (mostly closed shells), G₀W₀ is off by a mean of 0.25 eV (2.6%) and at most 0.7 eV, which passes the limit of 5% that was set beforehand. Their deeper levels aren't checked.", "On 16 measured polarisabilities (of hydrides, halides, three metallocenes and OsO4), ωB97M-V is off by a mean of 0.31 Å³ (3.6%), which passes the limit of 6% that was set beforehand, as do its trends. It had no case like this one, so this counts as unchecked."], "vertical_ionisation_energy_eV": {"ωB97M-V": 7.34, "PBE0-D3(BJ)": 7.32, "r²SCAN-D4": 7.33, "B2GP-PLYP-D3(BJ)": 7.51}, "Hartree–Fock_orbitals_[binding_eV,kinetic_eV,electrons]": [[8.5, 42.2, 2], [9.4, 56.3, 2], [9.6, 39.1, 2], [9.8, 60.7, 2], [10.2, 64.6, 2, "moved to the ionisation energy"], [11.8, 37.1, 2], [12.8, 35.8, 4], [13.4, 29.0, 2], [15.0, 33.6, 4], [15.7, 32.7, 2], [16.2, 38.7, 2], [16.7, 49.1, 4], [17.2, 42.2, 2], [18.1, 34.4, 2], [18.8, 26.3, 2], [21.2, 67.9, 2], [22.3, 36.8, 4], [26.7, 39.3, 2], [27.5, 38.0, 2], [30.7, 37.8, 2], [40.0, 77.0, 2], [59.2, 59.4, 6], [86.5, 37.0, 2], [305.9, 436.0, 14], [561.1, 794.4, 2]], "BEB_cross_section_Å²": {"8 eV": 0.107, "10 eV": 0.814, "12 eV": 2.13, "15 eV": 4.49, "20 eV": 9.03, "30 eV": 15.9, "50 eV": 21.7, "70 eV": 23.0, "100 eV": 22.5, "200 eV": 18.2, "500 eV": 10.8, "1000 eV": 6.59}, "its_peak": {"eV": 76, "Å²": 23.0}, "BEB_rate_coefficient_for_Maxwellian_electrons_m³_per_s": {"kT = 2 eV": {"value": 1.1e-15, "with_the_methods'_highest_and_lowest_ionisation_energies": [1.1e-15, 1.1e-15]}, "kT = 3 eV": {"value": 6.8e-15, "with_the_methods'_highest_and_lowest_ionisation_energies": [6.7e-15, 6.9e-15]}, "kT = 5 eV": {"value": 3.6e-14, "with_the_methods'_highest_and_lowest_ionisation_energies": [3.6e-14, 3.6e-14]}, "kT = 10 eV": {"value": 1.7e-13, "with_the_methods'_highest_and_lowest_ionisation_energies": [1.7e-13, 1.7e-13]}}, "on_G₀W₀'s_levels": {"G₀W₀_levels_[binding_eV,kinetic_eV,electrons,make-up]": [[7.6, 56.9, 2, "68% Ru 4d"], [7.7, 64.1, 2, "89% Ru 4d"], [8.1, 60.2, 2, "76% Ru 4d"], [8.6, 45.7, 2, "44% C 2p, 38% Ru 4d"], [9.5, 42.1, 2, "56% C 2p, 25% Ru 4d"], [11.1, 36.5, 2, "78% C 2p"], [11.9, 35.9, 4, "76% C 2p"], [12.6, 30.7, 2, "59% C 2p, 31% H 1s"], [13.8, 34.6, 4, "74% C 2p"], [14.2, 41.2, 2, "62% C 2p"], [14.5, 50.1, 4, "54% O 2p, 34% C 2p"], [14.6, 43.3, 2, "45% C 2p"], [15.5, 30.8, 2, "63% C 2p"], [16.5, 35.6, 2, "38% H 1s, 34% C 2p"], [17.1, 26.3, 2, "61% C 2p, 26% H 1s"], [17.8, 66.7, 2, "45% O 2p, 24% C 2s"], [19.7, 37.7, 4, "42% C 2p, 34% C 2s"], [23.1, 40.4, 2, "58% C 2s, 23% C 2p"], [23.8, 38.9, 2, "57% C 2s, 23% C 2p"], [26.1, 38.5, 2, "65% C 2s"], [33.3, 78.0, 2, "58% O 2s"], [52.1, 59.8, 6, "98% Ru 4p", "DFT's"], [75.6, 37.3, 2, "95% Ru 4s", "DFT's"], [280.0, 435.5, 14, "99% C 1s", "DFT's"], [524.1, 793.7, 2, "100% O 1s", "DFT's"]], "BEB_cross_section_Å²": {"8 eV": 0.119, "10 eV": 1.34, "12 eV": 2.9, "15 eV": 5.92, "20 eV": 11.5, "30 eV": 19.2, "50 eV": 25.3, "70 eV": 26.5, "100 eV": 25.8, "200 eV": 20.5, "500 eV": 12.1, "1000 eV": 7.36}, "its_peak": {"eV": 72, "Å²": 26.6}, "BEB_rate_coefficient_for_Maxwellian_electrons_m³_per_s": {"kT = 2 eV": 1.6e-15, "kT = 3 eV": 9.2e-15, "kT = 5 eV": 4.7e-14, "kT = 10 eV": 2.1e-13}, "agreement": "Its first level, at 7.58 eV, is 3% above ωB97M-V's vertical ionisation energy without its spin–orbit shift. Its peak is 15% above that on Hartree–Fock's levels, and its rate at kT = 3 eV is 34% above theirs."}, "in_ωB97M-V": {"dipole_moment_D": 2.81, "mean_polarisability_Å³": 17.1}, "atoms_in_ωB97X-D3(BJ)_Å": "Ru 0.000 0.000 0.000; C 0.742 2.853 0.132; C -0.074 2.589 1.414; C -0.047 1.100 1.749; C 1.234 0.413 1.714; C 1.976 0.654 0.547; C 1.317 1.543 -0.397; H 1.558 3.575 0.316; H 0.103 3.296 -0.647; H 0.316 3.173 2.267; H -1.121 2.899 1.276; H -0.732 0.797 2.553; H 1.533 -0.349 2.441; H 2.885 0.089 0.315; H 1.777 1.611 -1.392; C -1.522 0.724 -0.818; O -2.374 1.390 -1.219", "run_times": ["ωB97X-D3(BJ) relaxations of a neutral species, with its vibrations, and its single points in four functionals and with spin–orbit coupling, and its ions at that structure, its Hartree–Fock orbitals and its dipole in small fields, in PySCF (17 atoms): 2,282 s on 8 vCPUs (AMD EPYC).", "ωB97X-D3(BJ) single points of a neutral and its cation, with the neutral's Hartree–Fock orbitals and G0W0 levels, in PySCF (17 atoms): 127 s on 8 vCPUs (Intel Xeon)."]}